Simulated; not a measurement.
{"formula": "Sr3Si2B6O16", "space_group": "P-1", "property": "Seebeck coefficient against doping and temperature", "of": {"carriers": "holes"}, "method": {"name": "Boltzmann equation at a constant relaxation time, on HSE06's bands with spin–orbit coupling, as our own script fitted them to its levels and r²SCAN's", "program": "The DFT code and BoltzTraP2 26.3.1", "known_error": "In our only tests with gaps over 1 eV in r²SCAN, on three oxides and TiCoSb, whose gaps reach 2.2 eV, it fell short of all 14 measured coefficients, typically by a third."}, "notes": ["BoltzTraP2 interpolated the bands from 153 k-points that symmetry leaves distinct, and misses further points near the edges by about 1 meV.", "Each mass is that of one parabolic band with as many holes and the same conductivity or Seebeck coefficient.", "The values without an axis are for grains of all orientations side by side. In so low a symmetry the axes are the conductivity's principal ones, which are found anew at each doping and temperature.", "While one sign of carrier conducts, the coefficient depends on how the relaxation time changes with energy, and not on its length. The second set of values has scattering in proportion to the density of states, which in doped crystals missed measurements by more, nearly always falling short, and sometimes had the wrong sign.", "Doping only moves the Fermi level in the static crystal's bands, which is crude at 10²¹ per cm³. Phonon drag and polarons are left out, and whether the crystal can be so doped or so heated isn't calculated.", "The remaining notes are on the crystal's structure and ground state.", "The gap in r²SCAN is typically 20 to 30% too narrow, by our tests."], "caution": "Some of these results are doubtful; see the notes after them.", "structure": {"cell": {"a": 4.943, "b": 7.312, "c": 8.329, "alpha": 76.55, "beta": 77.62, "gamma": 89.26}, "sites": [["Sr", "1a", 0, 0, 0], ["Sr", "2i", 0.0981, 0.5931, 0.7495], ["Si", "2i", 0.2894, 0.1855, 0.5538], ["B", "2i", 0.2775, 0.7434, 0.3068], ["B", "2i", 0.4667, 0.0867, 0.246], ["B", "2i", 0.4659, 0.3121, 0.9624], ["O", "2i", 0.0243, 0.3008, 0.6222], ["O", "2i", 0.1903, 0.3229, 0.9865], ["O", "2i", 0.2757, 0.1775, 0.363], ["O", "2i", 0.2866, 0.9794, 0.6822], ["O", "2i", 0.3332, 0.9352, 0.2039], ["O", "2i", 0.3628, 0.6109, 0.1963], ["O", "2i", 0.403, 0.7723, 0.909], ["O", "2i", 0.4226, 0.7069, 0.4483]], "relaxed_in": "r²SCAN", "starting_structure": "a guess, made by putting other elements into another crystal's structure, and relaxing or resizing it with learned potentials"}, "values": {"net_doping_per_cm3": [1e+18, 1e+19, 1e+20, 1e+21], "seebeck_coefficient_microvolt_per_K": {"300 K": [754, 555, 358, 167], "600 K": [807, 609, 410, 211], "900 K": [829, 630, 432, 231]}, "seebeck_coefficient_with_scattering_by_density_of_states_microvolt_per_K": {"300 K": [708, 510, 314, 135], "600 K": [788, 590, 392, 197], "900 K": [821, 623, 425, 226]}, "seebeck_coefficient_by_axis_microvolt_per_K": {"best conducting": {"300 K": [744, 546, 348, 158], "600 K": [798, 600, 401, 201], "900 K": [818, 620, 421, 220]}, "second": {"300 K": [800, 601, 403, 204], "600 K": [831, 632, 433, 231], "900 K": [842, 643, 445, 243]}, "third": {"300 K": [730, 532, 334, 141], "600 K": [801, 602, 404, 209], "900 K": [844, 646, 448, 252]}}, "conductivity_over_relaxation_time_1e18_per_ohm_m_s": {"300 K": [0.0035, 0.035, 0.35, 3.1], "600 K": [0.0023, 0.023, 0.23, 2.2], "900 K": [0.0017, 0.017, 0.17, 1.6]}, "conductivity_over_relaxation_time_by_axis_1e18_per_ohm_m_s": {"best conducting": {"300 K": [0.0068, 0.068, 0.67, 5.7], "600 K": [0.0042, 0.042, 0.42, 3.8], "900 K": [0.003, 0.03, 0.3, 2.8]}, "second": {"300 K": [0.0022, 0.022, 0.22, 2.2], "600 K": [0.0019, 0.019, 0.19, 1.9], "900 K": [0.0016, 0.016, 0.16, 1.5]}, "third": {"300 K": [0.0016, 0.015, 0.15, 1.2], "600 K": [0.00089, 0.0089, 0.088, 0.8], "900 K": [0.00068, 0.0068, 0.067, 0.63]}}, "fermi_level_below_the_valence_band_top_eV": {"300 K": [-0.17, -0.11, -0.05, 0.02], "600 K": [-0.4, -0.28, -0.16, -0.03], "900 K": [-0.64, -0.46, -0.28, -0.09]}, "conductivity_mass_in_electron_masses": {"300 K": [8.0, 8.0, 8.1, 9.2], "600 K": [12, 12, 12, 13], "900 K": [16, 16, 16, 17]}, "seebeck_mass_in_electron_masses": {"300 K": [7.5, 7.5, 7.5, 7.2], "600 K": [5.7, 5.7, 5.6, 5.3], "900 K": [4.5, 4.5, 4.4, 4.2]}, "highest_power_factor_over_relaxation_time_1e10_W_per_m_K2_s": {"300 K": 8.6, "600 K": 9.6, "900 K": 8.7}, "doping_at_that_power_factor_per_cm3": {"300 K": 9e+20, "600 K": 1e+21, "900 K": 1e+21}, "seebeck_coefficient_at_that_power_factor_microvolt_per_K": {"300 K": 179, "600 K": 211, "900 K": 231}, "gap_of_these_bands_eV": 7.66}, "ground_state": {"method": "r²SCAN", "program": "dft", "energy_above_hull_meV_per_atom": 0, "magnetic_order": "none"}, "notes_on_the_results": {"notes": ["The holes are so heavy that they may hop rather than move in bands, which the calculation assumes.", "The bands are r²SCAN's, corrected by a fit to HSE06's own levels at 40 k-points. Near the edges the fit misses a point that is left out of it by about 2 meV, on average.", "The bands have a gap of 7.66 eV, against a gap of 6.52 eV in r²SCAN with spin–orbit coupling.", "Within 0.3 eV of their top, the valence bands have maxima at the zone-boundary point k = (0.5, 0, 0) (one valley), at the zone-boundary point k = (0.5, −0.5, 0) (one valley, 0.08 eV lower) and at a point near k = (0.19, 0.08, 0.31) (2 valleys, 0.26 eV lower). Here k is in the reciprocal axes of the conventional cell. Valleys with a barrier of under 15 meV between them count as one.", "The highest power factor is sought among the dopings of 10¹⁷ to 10²¹ per cm³ that give the coefficient the carriers' own sign, and leave the Fermi level within 0.5 eV of the gap. At 600 and 900 K it is still rising at one of those limits."]}, "run_times": {"this_property": ["r²SCAN+SOC single point with band energies, 5 runs (27 atoms, 40 k-points): from 19 s (bands at 9 k-points) to 73 s (bands at 90 k-points) on 16 vCPUs (AMD EPYC), summing to 3.3 min.", "Gaussian-process model of a hybrid's correction to the bands, 3 runs: 1 s each on 4 vCPUs (Intel Xeon), summing to 3 s.", "HSE06+SOC single point with band energies, 3 runs (27 atoms, 18 k-points, light settings): from 67 s (bands at 9 k-points) to 73 s (bands at 12 k-points) on 32 vCPUs (AMD EPYC), summing to 3.5 min.", "BoltzTraP2, band interpolation and Boltzmann transport (27 atoms, 14 bands, 153 irreducible k-points): 7 s on 4 vCPUs (Intel Xeon).", "BoltzTraP2, band interpolation and search for valleys (27 atoms, 14 bands, 153 irreducible k-points): 3 s on 4 vCPUs (Intel Xeon).", "Together these used 2.7 vCPU-hours."]}}